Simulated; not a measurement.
{"formula": "KTl5Br6", "space_group": "C2/m", "property": "relaxed structure and formation energy", "method": {"name": "r²SCAN+rVV10", "program": "our DFT code", "known_error": "On compounds with a large volume per atom in our tests, it missed measured formation enthalpies by 0.06 eV per atom and volumes by 1.7% on average. Its competing phases and elements may have used any of our builds. Put on one zero, their energies agreed within 0.13 meV per atom in nine of ten, but about one magnetic run in fifty ended in another state."}, "notes": ["A learned potential took the relaxation's first steps, and DFT finished it. No distortion of lower symmetry was looked for, except any that an order of spins or orbitals brings, so the crystal may be unstable against one.", "The values with spin–orbit coupling rest on a further run, with no atom moved. All the others leave it out. In our tests on six compounds, our DFT code and VASP differed by 0.01 eV per atom on average in the coupling's effect on the formation energy.", "The hull is built from a list of measured and predicted phases of these elements, in the same method. Most of those were relaxed by a learned potential and then loosely by DFT, which in a few left the potential's cell as it was.", "Without spin–orbit coupling, which lowers free atoms of Tl, Pb, Bi and Po, the cohesive energy is too high.", "A label such as Tl1 counts that element's sites, in the structure's order.", "The formation energy is relative to bcc K, hcp Tl and solid Br₂.", "Our list of phases has no other structure of this formula, so none was compared.", "Without spin–orbit coupling, the gap in r²SCAN+rVV10 of a halide of Tl or Pb is typically about 10% too narrow.", "With spin–orbit coupling a gap in r²SCAN+rVV10 is usually too narrow, so it needn't be nearer the real one than the gap without."], "values": {"formation_energy_eV_per_atom": -1.097, "energy_above_hull_meV_per_atom": 28, "cohesive_energy_eV_per_atom": 2.9, "band_gap_eV": 2.75, "gap_is_direct": false, "least_direct_gap_eV": 2.77, "density_g_per_cm3": 5.95, "volume_Å3_per_atom": 35.81, "magnetic_order": "none", "formation_energy_with_spin_orbit_eV_per_atom": -1.026, "band_gap_with_spin_orbit_eV": 2.49, "least_direct_gap_with_spin_orbit_eV": 2.51, "dimensions_of_bonding": 3, "is_polar": false, "nearest_neighbours_Å": {"K–Br": 3.24, "Tl–Br": 3.29}, "neighbours": {"K": "6 Br (4 at 3.24 and 2 at 3.26 Å) [KBr₆ octahedron]", "Tl1": "6 Br (4 at 3.30 and 2 at 3.33 Å) [TlBr₆ octahedron]", "Tl2": "6 Br (4 at 3.30 and 2 at 3.31 Å) [TlBr₆ octahedron]", "Tl3": "6 Br (2 at 3.29, 2 at 3.30 and 2 at 3.33 Å) [TlBr₆ octahedron]", "Br1": "1 K at 3.26 Å and 5 Tl (2 at 3.29, 2 at 3.31 and 1 at 3.33 Å)", "Br2": "1 K at 3.24 Å and 5 Tl (4 at 3.30 and 1 at 3.33 Å)"}, "lowest_mixture_of_other_formulas": [{"formula": "TlBr", "space_group": "Pm-3m", "share_of_atoms": 0.833, "formation_energy_eV_per_atom": -0.954, "structure_is_from": "the Materials Project"}, {"formula": "KBr", "space_group": "Fm-3m", "share_of_atoms": 0.167, "formation_energy_eV_per_atom": -1.979, "structure_is_from": "the Materials Project"}], "energy_above_that_mixture_meV_per_atom": 28}, "structure": {"cell": {"a": 8.08, "b": 13.973, "c": 8.071, "beta": 109.43}, "sites": [["K", "2a", 0, 0, 0], ["Tl", "2d", 0, 0.5, 0.5], ["Tl", "4g", 0, 0.3341, 0], ["Tl", "4h", 0, 0.1684, 0.5], ["Br", "4i", 0.2439, 0, 0.7493], ["Br", "8j", 0.2455, 0.1642, 0.2455]], "relaxed_in": "r²SCAN+rVV10", "before_relaxation": {"source": "a calculated one from the Alexandria database", "space_group": "C2/m", "cell": {"a": 8.24, "b": 14.285, "c": 8.245, "beta": 109.44}, "sites": [["K", "2a", 0, 0, 0], ["Tl", "2d", 0, 0.5, 0.5], ["Tl", "4g", 0, 0.3332, 0], ["Tl", "4h", 0, 0.1664, 0.5], ["Br", "4i", 0.2467, 0, 0.7508], ["Br", "8j", 0.2474, 0.1649, 0.2474]]}}, "notes_on_the_results": {"notes": ["Through their 6 Br, Tl1 and Tl3 each share edges with 10 Tl, and corners with 4 Tl (Tl–Br–Tl 178°). Through its 6 Br, Tl2 shares edges with 9 Tl, and corners with 6 Tl (Tl–Br–Tl 178°). That count leaves out K.", "The relaxed crystal is itself among the listed phases, one from Alexandria.", "No moments survive from a start with parallel spins.", "The band gap is indirect, from the zone-boundary point k = (0, 1, 0) to the zone-boundary point k = (0.5, 0.5, −0.5). The least direct gap lies at the zone-boundary point k = (0, 1, 0). Here k is in the reciprocal axes of the conventional cell."]}, "run_times": {"relaxation_and_ground_state": ["The learned potential PET-MAD, first guess at the structure, which DFT may not use (12 atoms): 11 s on 4 vCPUs (AMD EPYC).", "Our DFT code, r²SCAN+rVV10 single point, 2 runs (12 atoms): 5 s (16 k-points) and 16 s (3×3×3 k-mesh, spin-polarised) on 4 vCPUs (AMD EPYC).", "Our DFT code, r²SCAN+rVV10 relaxation, 2 runs (12 atoms): 7 s (96 k-points, 2 steps) and 9 s (3×3×3 k-mesh, 6 steps) on 16 vCPUs (AMD EPYC).", "Our DFT code, r²SCAN+rVV10 single point with band energies, 2 runs (12 atoms, 3×3×3 k-mesh): 8 s (bands at 63 k-points) and 10 s (bands at 75 k-points) on 16 vCPUs (AMD EPYC).", "Our DFT code, r²SCAN+rVV10+SOC single point with band energies, 2 runs (12 atoms, 16 k-points): 9 s (bands at 8 k-points) and 10 s (with a search for the band edges over many further k-points) on 16 vCPUs (AMD EPYC).", "Together these used 16 vCPU-minutes."]}}